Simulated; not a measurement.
{"formula": "TeSe2", "space_group": "R-3m", "property": "relaxed structure and formation energy", "method": {"name": "r²SCAN+rVV10", "program": "our DFT code", "known_error": "On layered crystals in our tests, it missed measured formation enthalpies by 0.08 eV per atom and volumes by 1.9% on average. Its competing phases and elements may have used any of our builds. Put on one zero, their energies agreed within 0.13 meV per atom in nine of ten, but about one magnetic run in fifty ended in another state."}, "notes": ["A learned potential took the relaxation's first steps, and DFT finished it. No distortion of lower symmetry was looked for, except any that an order of spins or orbitals brings, so the crystal may be unstable against one.", "The values with spin–orbit coupling rest on a further run, with no atom moved. All the others leave it out. In our tests on six compounds, our DFT code and VASP differed by 0.01 eV per atom on average in the coupling's effect on the formation energy.", "The hull is built from a list of measured and predicted phases of these elements, in the same method. Most of those were relaxed by a learned potential and then loosely by DFT, which in a few left the potential's cell as it was.", "The formation energy is relative to trigonal Te and trigonal Se.", "Its two gaps alone don't show whether spin–orbit coupling has inverted the bands.", "With spin–orbit coupling a gap in r²SCAN+rVV10 is usually too narrow, unless the bands are inverted, so it needn't be nearer the real one than the gap without."], "caution": "Some of these results are doubtful; see the notes after them.", "values": {"formation_energy_eV_per_atom": 0.005, "energy_above_hull_meV_per_atom": 19, "cohesive_energy_eV_per_atom": 2.63, "band_gap_eV": 0.22, "gap_is_direct": false, "least_direct_gap_eV": 0.23, "density_g_per_cm3": 5.64, "volume_Å3_per_atom": 28.03, "magnetic_order": "none", "formation_energy_with_spin_orbit_eV_per_atom": 0.016, "band_gap_with_spin_orbit_eV": 0.1, "least_direct_gap_with_spin_orbit_eV": 0.1, "dimensions_of_bonding": 2, "is_polar": false, "nearest_neighbours_Å": {"Te–Se": 2.82}, "neighbours": {"Te": "6 Se at 2.82 Å [TeSe₆ octahedron]", "Se": "3 Te at 2.82 Å"}, "lowest_mixture_of_other_formulas": [{"formula": "TeSe", "space_group": "P1", "share_of_atoms": 0.667, "formation_energy_eV_per_atom": -0.015, "structure_is_from": "the Materials Project"}, {"formula": "Se", "share_of_atoms": 0.333}], "energy_above_that_mixture_meV_per_atom": 15}, "structure": {"cell": {"a": 3.937, "c": 18.792}, "sites": [["Te", "3a", 0, 0, 0], ["Se", "6c", 0, 0, 0.2448]], "relaxed_in": "r²SCAN+rVV10", "before_relaxation": {"source": "a calculated one from the Open Quantum Materials Database", "space_group": "C2/m", "cell": {"a": 6.868, "b": 3.973, "c": 6.711, "beta": 106.77}, "sites": [["Te", "2a", 0, 0, 0], ["Se", "4i", 0.2603, 0, 0.74]]}}, "notes_on_the_results": {"notes": ["With a gap as narrow as this crystal's, r²SCAN+rVV10 can put the wrong valley lowest, as it does in Ge.", "The crystal's relaxation began in space group C2/m with 3 atoms in the primitive cell, and ended within 0.03 Å of the higher symmetry of space group R-3m.", "Through its 6 Se, Te shares edges with 6 Te.", "The strongest bonds, judged by their lengths, form layers, and the shortest contact between those is Se–Se at 3.71 Å.", "The crystal lies 19 meV per atom above another structure of this formula, one from the Materials Project in space group C2, whose strongest bonds, judged by their lengths, form chains. That structure has a formation energy of −0.014 eV per atom and 28.5 Å³ per atom, and is listed with 3 atoms in its primitive cell. On its own mesh of k-points, that structure's gap is 1.0 eV in r²SCAN+rVV10.", "No moments survive from a start with parallel spins.", "The band gap is indirect, from a point near k = (0.04, 0.02, 1.5) to the zone-boundary point k = (0, 0, 1.5). At their nearest, the two edges' k-points lie 0.10 Å⁻¹ apart. The least direct gap lies at the zone-boundary point k = (0, 0, 1.5). Here k is in the reciprocal axes of the conventional cell.", "In r²SCAN+rVV10, a gap as narrow as this crystal's is often half the real one, or less."]}, "run_times": {"relaxation_and_ground_state": ["The learned potential PET-MAD, first guess at the structure, which DFT may not use (3 atoms): 14 s on 4 vCPUs (AMD EPYC).", "Our DFT code, r²SCAN+rVV10 single point, 4 runs (3 atoms): from 5 s (192 k-points, light settings) to 8 s (192 k-points, spin-polarised, light settings) on 4 vCPUs (AMD EPYC), summing to 24 s.", "Our DFT code, r²SCAN+rVV10 relaxation, 2 runs (3 atoms, 240 k-points): 10 s (5 steps) and 16 s (7 steps) on 4 vCPUs (AMD EPYC).", "Our DFT code, r²SCAN+rVV10 relaxation (3 atoms, 500 k-points, 5 steps): 9 s on 16 vCPUs (AMD EPYC).", "Our DFT code, r²SCAN+rVV10 single point with band energies, 4 runs (3 atoms, 256 k-points): from 6 s (bands at 31 k-points) to 8 s (bands at 156 k-points) on 4 vCPUs (AMD EPYC), summing to 26 s.", "Our DFT code, r²SCAN+rVV10+SOC single point with band energies (3 atoms, 196 k-points, bands at 11 k-points): 8 s on 4 vCPUs (AMD EPYC).", "Our DFT code, r²SCAN+rVV10+SOC single point with band energies (3 atoms, 196 k-points, with a search for the band edges over many further k-points): 5 s on 16 vCPUs (AMD EPYC).", "Together these used 10 vCPU-minutes."]}}